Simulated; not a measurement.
{"formula": "MgSc2S4", "space_group": "Fd-3m", "property": "refractive index and optical absorption", "method": {"name": "r²SCAN by independent particles, moved to HSE06's gap, without excitons, local fields, phonons or spin–orbit coupling", "program": "dft", "known_error": "In our tests on 54 crystals with direct gaps over 1.2 eV, it missed the refractive index measured below the gap by 3% on average, while Abbe numbers were about a quarter too high, and absorption near the edge was often only half the measured."}, "notes": ["The onsets share the error of HSE06's gap. In our tests on 150 semiconductors to which it gave 1 to 4 eV, HSE06 missed the measured gap by 0.3 eV on average, and was up to about 1 eV too narrow in ionic ones.", "The remaining notes are on the crystal's structure and ground state.", "The gap in r²SCAN is typically 20 to 30% too narrow, by our tests."], "caution": "Some of these results are doubtful; see the notes after them.", "structure": {"origin_choice": 2, "cell": {"a": 10.663}, "sites": [["Mg", "8a", 0.125, 0.125, 0.125], ["Sc", "16d", 0.5, 0.5, 0.5], ["S", "32e", 0.2577, 0.2577, 0.2577]], "relaxed_in": "r²SCAN", "starting_structure": "a measured one from the Crystallography Open Database"}, "values": {"refractive_index_at_long_wavelengths": 2.38, "electronic_permittivity": 5.66, "refractive_index_at_589_nm": 2.54, "abbe_number": null, "onset_of_direct_absorption_at_1_per_μm_eV": 2.95, "onset_above_band_gap_eV": 0.32, "onset_of_direct_absorption_at_10_per_μm_eV": 3.62, "direct_absorption_at_589_nm_per_μm": 0, "efficiency_of_an_ideal_solar_cell_0.5_μm_thick_by_direct_absorption_percent": 5.3}, "ground_state": {"method": "r²SCAN", "program": "dft", "energy_above_hull_meV_per_atom": 0, "magnetic_order": "none"}, "notes_on_the_results": {"notes": ["Every transition is moved up by 0.63 eV, which makes the least direct gap 2.63 eV, as in HSE06. That is also its band gap.", "The transition across r²SCAN's least direct gap, at Γ, is weak: its Kane energy 2|p|²/m is 0.02 eV, as a mean over polarisations. That is summed over the 3 transitions within about 0.03 eV of the lowest. The first transition at that point whose mean Kane energy is 1 eV or more lies 1.01 eV higher.", "Direct absorption that is under 1 per μm, but can still matter in a thick piece, begins at the least direct gap of 2.63 eV.", "Up to 10 eV, the mean ε₂, smoothed, has peaks of 8.8 at 3.9 eV, 10 at 5.9 eV and 6.4 at 7.3 eV.", "The index rises by 0.1451 from 656 to 486 nm, for an Abbe number of 10.6, which doesn't count, since the crystal absorbs at or near those wavelengths.", "Sunlight (AM1.5G) offers 4.7 mA/cm² above the band gap of 2.63 eV, of which a film 500 nm thick on a mirror, with no reflection at its front, absorbs 2.5. With only the radiative loss of a perfect absorber with that gap, a film's efficiency would be 5.3%."]}, "run_times": {"this_property": ["HSE06 single point (14 atoms, 3×3×3 k-mesh): 45 s on 16 vCPUs (Intel Xeon).", "r²SCAN single point with independent-particle optics, 2 runs (14 atoms, 4×4×4 k-mesh): 13 s (1 k-point for the optics, 44 empty bands) and 44 s (78 empty bands) on 4 vCPUs.", "Together these used 16 vCPU-minutes."]}}